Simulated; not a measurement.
{"formula": "La6MoO12", "space_group": "R-3", "property": "shifts of the vibrations at Γ with pressure", "method": {"name": "harmonic modes at Γ, from force constants by perturbation theory in r²SCAN, in cells with 2% less and more volume, with the shape and atoms relaxed", "program": "The DFT code, with our own scripts for the modes and their slopes", "known_error": "In our tests on 14 insulators without moments, half of 62 measured slopes, all under 10 cm⁻¹ per GPa, were met within 0.4, and nine in ten within 1.1."}, "notes": ["A Grüneisen parameter is −d ln ν/d ln V, and a slope is that times the frequency over the bulk modulus, both at zero pressure and 0 K.", "In our tests, two codes' Grüneisen parameters differed by up to 0.15 for lines above 170 cm⁻¹, and mostly by up to 0.4 for those from 90 to 150, and none under 90 was compared. For a line near 90 cm⁻¹ that pressure softens fast, they were −5.9 and −4.4.", "Polar modes are taken at their transverse frequencies.", "The remaining notes are on the crystal's structure and ground state.", "The gap in r²SCAN is typically 20 to 30% too narrow, by our tests."], "structure": {"cell": {"a": 10.294, "c": 9.939}, "sites": [["La", "18f", 0.0482, 0.2566, 0.6486], ["Mo", "3a", 0, 0, 0], ["O", "18f", 0.0375, 0.2277, 0.4046], ["O", "18f", 0.0403, 0.1754, 0.8939]], "relaxed_in": "r²SCAN", "starting_structure": "a calculated one from the Alexandria database"}, "values": {"highest_mode_slope_cm-1_per_GPa": 5.0, "highest_mode_gruneisen_parameter": 0.91, "least_gruneisen_parameter_of_modes_from_50_cm-1": 0.73, "modes": [{"frequency_cm-1": 84, "symmetry": "Eg", "allowed_in": "Raman", "gruneisen_parameter": 1.7, "slope_cm-1_per_GPa": 1.1, "kinetic_energy_and_motion": "La 95%"}, {"frequency_cm-1": 96, "symmetry": "Au", "allowed_in": "infrared", "gruneisen_parameter": 2.1, "slope_cm-1_per_GPa": 1.6, "kinetic_energy_and_motion": "La 96%"}, {"frequency_cm-1": 102, "symmetry": "Eu", "allowed_in": "infrared", "gruneisen_parameter": 4.1, "slope_cm-1_per_GPa": 3.2, "kinetic_energy_and_motion": "La 88%"}, {"frequency_cm-1": 107, "symmetry": "Ag", "allowed_in": "Raman", "gruneisen_parameter": 2.3, "slope_cm-1_per_GPa": 1.9, "kinetic_energy_and_motion": "La 98%"}, {"frequency_cm-1": 120, "symmetry": "Eg", "allowed_in": "Raman", "gruneisen_parameter": 2.5, "slope_cm-1_per_GPa": 2.3, "kinetic_energy_and_motion": "La 96%"}, {"frequency_cm-1": 126, "symmetry": "Ag", "allowed_in": "Raman", "gruneisen_parameter": 1.0, "slope_cm-1_per_GPa": 1.0, "kinetic_energy_and_motion": "La 98%"}, {"frequency_cm-1": 131, "symmetry": "Eu", "allowed_in": "infrared", "gruneisen_parameter": 3.6, "slope_cm-1_per_GPa": 3.6, "kinetic_energy_and_motion": "O 49%, La 28%, Mo 23%; shifts MoO₆ groups"}, {"frequency_cm-1": 154, "symmetry": "Au", "allowed_in": "infrared", "gruneisen_parameter": 3.1, "slope_cm-1_per_GPa": 3.6, "kinetic_energy_and_motion": "Mo 52%, O 27%, La 20%; shifts MoO₆ groups"}, {"frequency_cm-1": 167, "symmetry": "Ag", "allowed_in": "Raman", "gruneisen_parameter": 2.4, "slope_cm-1_per_GPa": 3.1, "kinetic_energy_and_motion": "La 76%, O 24%"}, {"frequency_cm-1": 168, "symmetry": "Eu", "allowed_in": "infrared", "gruneisen_parameter": 1.2, "slope_cm-1_per_GPa": 1.6, "kinetic_energy_and_motion": "La 81%"}, {"frequency_cm-1": 177, "symmetry": "Eg", "allowed_in": "Raman", "gruneisen_parameter": 2.83, "slope_cm-1_per_GPa": 3.8, "kinetic_energy_and_motion": "O 81%, La 19%; turns MoO₆ groups"}, {"frequency_cm-1": 190, "symmetry": "Au", "allowed_in": "infrared", "gruneisen_parameter": 0.95, "slope_cm-1_per_GPa": 1.4, "kinetic_energy_and_motion": "La 94%"}, {"frequency_cm-1": 209, "symmetry": "Ag", "allowed_in": "Raman", "gruneisen_parameter": 1.12, "slope_cm-1_per_GPa": 1.8, "kinetic_energy_and_motion": "O 75%, La 25%; turns MoO₆ groups"}, {"frequency_cm-1": 213, "symmetry": "Eu", "allowed_in": "infrared", "gruneisen_parameter": 1.91, "slope_cm-1_per_GPa": 3.1, "kinetic_energy_and_motion": "O 89%; bends MoO₆ groups"}, {"frequency_cm-1": 216, "symmetry": "Eg", "allowed_in": "Raman", "gruneisen_parameter": 1.29, "slope_cm-1_per_GPa": 2.1, "kinetic_energy_and_motion": "La 75%, O 25%"}, {"frequency_cm-1": 251, "symmetry": "Au", "allowed_in": "infrared", "gruneisen_parameter": 1.82, "slope_cm-1_per_GPa": 3.5, "kinetic_energy_and_motion": "O 87%; stretches La–O"}, {"frequency_cm-1": 281, "symmetry": "Eu", "allowed_in": "infrared", "gruneisen_parameter": 1.77, "slope_cm-1_per_GPa": 3.8, "kinetic_energy_and_motion": "O 86%; stretches La–O"}, {"frequency_cm-1": 281, "symmetry": "Au", "allowed_in": "infrared", "gruneisen_parameter": 1.32, "slope_cm-1_per_GPa": 2.8, "kinetic_energy_and_motion": "O 93%; stretches La–O"}, {"frequency_cm-1": 282, "symmetry": "Eg", "allowed_in": "Raman", "gruneisen_parameter": 1.54, "slope_cm-1_per_GPa": 3.3, "kinetic_energy_and_motion": "O 95%; stretches La–O"}, {"frequency_cm-1": 287, "symmetry": "Ag", "allowed_in": "Raman", "gruneisen_parameter": 1.25, "slope_cm-1_per_GPa": 2.8, "kinetic_energy_and_motion": "O 99%; stretches La–O"}, {"frequency_cm-1": 310, "symmetry": "Eg", "allowed_in": "Raman", "gruneisen_parameter": 1.67, "slope_cm-1_per_GPa": 4.0, "kinetic_energy_and_motion": "O 93%; stretches La–O"}, {"frequency_cm-1": 311, "symmetry": "Eu", "allowed_in": "infrared", "gruneisen_parameter": 1.64, "slope_cm-1_per_GPa": 3.9, "kinetic_energy_and_motion": "O 76%; stretches La–O"}, {"frequency_cm-1": 328, "symmetry": "Au", "allowed_in": "infrared", "gruneisen_parameter": 1.72, "slope_cm-1_per_GPa": 4.3, "kinetic_energy_and_motion": "O 83%"}, {"frequency_cm-1": 349, "symmetry": "Eu", "allowed_in": "infrared", "gruneisen_parameter": 0.91, "slope_cm-1_per_GPa": 2.4, "kinetic_energy_and_motion": "O 65%, Mo 30%"}, {"frequency_cm-1": 356, "symmetry": "Au", "allowed_in": "infrared", "gruneisen_parameter": 1.05, "slope_cm-1_per_GPa": 2.9, "kinetic_energy_and_motion": "O 92%; bends MoO₆ groups"}, {"frequency_cm-1": 365, "symmetry": "Ag", "allowed_in": "Raman", "gruneisen_parameter": 1.74, "slope_cm-1_per_GPa": 4.9, "kinetic_energy_and_motion": "O 98%; stretches La–O"}, {"frequency_cm-1": 384, "symmetry": "Au", "allowed_in": "infrared", "gruneisen_parameter": 1.71, "slope_cm-1_per_GPa": 5.0, "kinetic_energy_and_motion": "O 99%; stretches La–O"}, {"frequency_cm-1": 388, "symmetry": "Ag", "allowed_in": "Raman", "gruneisen_parameter": 0.82, "slope_cm-1_per_GPa": 2.4, "kinetic_energy_and_motion": "O 100%; bends MoO₆ groups"}, {"frequency_cm-1": 401, "symmetry": "Eg", "allowed_in": "Raman", "gruneisen_parameter": 0.73, "slope_cm-1_per_GPa": 2.2, "kinetic_energy_and_motion": "O 99%; bends MoO₆ groups"}, {"frequency_cm-1": 440, "symmetry": "Ag", "allowed_in": "Raman", "gruneisen_parameter": 1.28, "slope_cm-1_per_GPa": 4.3, "kinetic_energy_and_motion": "O 99%; stretches La–O"}, {"frequency_cm-1": 465, "symmetry": "Eu", "allowed_in": "infrared", "gruneisen_parameter": 1.38, "slope_cm-1_per_GPa": 4.9, "kinetic_energy_and_motion": "O 98%; stretches La–O"}, {"frequency_cm-1": 479, "symmetry": "Eg", "allowed_in": "Raman", "gruneisen_parameter": 1.47, "slope_cm-1_per_GPa": 5.4, "kinetic_energy_and_motion": "O 99%"}, {"frequency_cm-1": 510, "symmetry": "Au", "allowed_in": "infrared", "gruneisen_parameter": 0.98, "slope_cm-1_per_GPa": 3.8, "kinetic_energy_and_motion": "O 94%; stretches La–O"}, {"frequency_cm-1": 525, "symmetry": "Eu", "allowed_in": "infrared", "gruneisen_parameter": 1.13, "slope_cm-1_per_GPa": 4.5, "kinetic_energy_and_motion": "O 98%; stretches La–O"}, {"frequency_cm-1": 568, "symmetry": "Eg", "allowed_in": "Raman", "gruneisen_parameter": 1.11, "slope_cm-1_per_GPa": 4.8, "kinetic_energy_and_motion": "O 99%; stretches La–O"}, {"frequency_cm-1": 722, "symmetry": "Ag", "allowed_in": "Raman", "gruneisen_parameter": 0.91, "slope_cm-1_per_GPa": 5.0, "kinetic_energy_and_motion": "O 100%; stretches Mo–O symmetrically"}], "bulk_modulus_GPa": 131, "percent_change_of_axes_for_1_percent_of_volume": {"a": 0.33, "c": 0.35}}, "ground_state": {"method": "r²SCAN", "program": "dft", "energy_above_hull_meV_per_atom": 8, "magnetic_order": "none"}, "notes_on_the_results": {"notes": ["A separate calculation of its harmonic spectrum, by frozen waves, found no imaginary mode at its own wavevectors."]}, "run_times": {"this_property": ["r²SCAN relaxation in a fixed cell, 5 runs (19 atoms, 162 k-points): from 12 s (1 step) to 36 s (5 steps) on 16 vCPUs, summing to 1.7 min.", "r²SCAN DFPT Γ-point phonons with their ground state, 3 runs (19 atoms, 54 k-points): 28 to 31 s each on 16 vCPUs (AMD EPYC), summing to 90 s.", "Together these used 51 vCPU-minutes."]}}